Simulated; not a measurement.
{"series": "Ions by the loss of Br from MCpBr, in the gas", "what_changes": "the central atom, M", "about": "These values are gathered from the members' own records, and the series may have further members that aren't given here. A pair of members is compared in the methods that have both. The methods disagree on it if two put it in opposite orders, each by more than any stated margin, and it's otherwise too close to tell if one is within that margin. Signs are counted likewise. A percentage is null where the mean size is within the margin. Agreement between methods doesn't show that they're right.", "quantities": [{"quantity": "the threshold at 0 K of dissociative attachment, with the electron on what is lost, in eV", "methods_and_checks": ["A threshold is the least energy that an electron has to bring for the parts at rest, with no barrier or resonance calculated, and a negative one means that the step gives out energy. Single points in PySCF, in a triple-zeta basis with diffuse functions (quadruple zeta for CCSD(T)), on ωB97X-D3(BJ) structures, with a shared spin–orbit shift and, unless the value is vertical, zero-point energy. A member may never have been made. Each ion has the lowest form that any start reached. Other isomers weren't searched for, and may lie lower. Thresholds of attachment aren't checked against measurements."], "members": [{"member": "e⁻ + MgCpBr → MgCp + Br⁻", "ωB97M-V": 1.07, "PBE0-D3(BJ)": 0.93, "r²SCAN-D4": 0.93, "B2GP-PLYP-D3(BJ)": 1.02, "CCSD(T)": 1.0}, {"member": "e⁻ + TiCpBr → TiCp + Br⁻", "note": "The doublet of TiCp lies too close to its quartet to be sure of its spin.", "ωB97M-V": 1.62, "PBE0-D3(BJ)": 1.58, "r²SCAN-D4": 1.59, "B2GP-PLYP-D3(BJ)": 1.67, "CCSD(T)": 1.63}, {"member": "e⁻ + ZrCpBr → ZrCp + Br⁻", "note": "The doublet of ZrCp lies too close to its quartet to be sure of its spin.", "ωB97M-V": 1.7, "PBE0-D3(BJ)": 1.6, "r²SCAN-D4": 1.61, "B2GP-PLYP-D3(BJ)": 1.91, "CCSD(T)": 1.77}, {"member": "e⁻ + HfCpBr → HfCp + Br⁻", "note": "The methods disagree on the spin of HfCpBr: the triplet is lower in r²SCAN-D4, by up to 0.04 eV. The relaxed HfCpBr is taken as the singlet in every method. In ωB97M-V, HfCpBr is a mixture of spins (⟨S²⟩ is 0.48, against 0.00 for a pure singlet), and no energy is corrected for that. Its own record has more doubts.", "ωB97M-V": 1.52, "PBE0-D3(BJ)": 1.56, "r²SCAN-D4": 1.6, "B2GP-PLYP-D3(BJ)": 1.65, "CCSD(T)": 1.39}, {"member": "e⁻ + MoCpBr → MoCp + Br⁻", "ωB97M-V": 1.38, "PBE0-D3(BJ)": 1.42, "r²SCAN-D4": 1.35, "B2GP-PLYP-D3(BJ)": 1.68, "CCSD(T)": 1.53}], "agreement": {"margin": 0.05, "all methods": {"on_each_member's_sign": {"agree": 5, "disagree": 0}, "on_each_pair's_order": {"agree": 5, "disagree": 1, "too_close_to_tell": 4}}, "PBE0-D3(BJ) against ωB97M-V": {"on_each_member's_sign": {"agree": 5, "disagree": 0}, "on_each_pair's_order": {"agree": 7, "disagree": 0, "too_close_to_tell": 3}, "mean_difference": -0.04, "mean_absolute_difference_as_percent_of_the_mean_size": 4.9, "mean_absolute_difference_in_changes_between_members_as_percent_of_their_mean_size": 33.3}, "r²SCAN-D4 against ωB97M-V": {"on_each_member's_sign": {"agree": 5, "disagree": 0}, "on_each_pair's_order": {"agree": 7, "disagree": 0, "too_close_to_tell": 3}, "mean_difference": -0.042, "mean_absolute_difference_as_percent_of_the_mean_size": 5.1, "mean_absolute_difference_in_changes_between_members_as_percent_of_their_mean_size": 33.3}, "B2GP-PLYP-D3(BJ) against ωB97M-V": {"on_each_member's_sign": {"agree": 5, "disagree": 0}, "on_each_pair's_order": {"agree": 7, "disagree": 0, "too_close_to_tell": 3}, "mean_difference": 0.128, "mean_absolute_difference_as_percent_of_the_mean_size": 10.2, "mean_absolute_difference_in_changes_between_members_as_percent_of_their_mean_size": 57.3}, "CCSD(T) against ωB97M-V": {"on_each_member's_sign": {"agree": 5, "disagree": 0}, "on_each_pair's_order": {"agree": 9, "disagree": 1}, "mean_difference": 0.006, "mean_absolute_difference_as_percent_of_the_mean_size": 5.9, "mean_absolute_difference_in_changes_between_members_as_percent_of_their_mean_size": 46.7}}}, {"quantity": "the threshold at 0 K of dissociative ionisation, in eV", "methods_and_checks": ["A threshold is the least energy that an electron has to bring for the parts at rest, with no barrier or resonance calculated, and a negative one means that the step gives out energy. Single points in PySCF, in a triple-zeta basis with diffuse functions (quadruple zeta for CCSD(T)), on ωB97X-D3(BJ) structures, with a shared spin–orbit shift and, unless the value is vertical, zero-point energy. A member may never have been made. Each ion has the lowest form that any start reached. Other isomers weren't searched for, and may lie lower. The check that follows covers only the members that are marked as within it. On 16 measured thresholds of dissociative ionisation (of halomethanes, three hydrides and three carbonyls), ωB97M-V is off by a mean of 0.25 eV (2.1%), which passes the limit of 3% that was set beforehand, as do its trends."], "members": [{"member": "e⁻ + MgCpBr → MgCp⁺ + Br + 2 e⁻", "ωB97M-V": 10.74, "PBE0-D3(BJ)": 10.82, "r²SCAN-D4": 10.88, "B2GP-PLYP-D3(BJ)": 10.83, "CCSD(T)": 10.83}, {"member": "e⁻ + TiCpBr → TiCp⁺ + Br + 2 e⁻", "ωB97M-V": 10.26, "PBE0-D3(BJ)": 10.34, "r²SCAN-D4": 10.45, "B2GP-PLYP-D3(BJ)": 10.42, "CCSD(T)": 10.47}, {"member": "e⁻ + ZrCpBr → ZrCp⁺ + Br + 2 e⁻", "ωB97M-V": 10.27, "PBE0-D3(BJ)": 10.34, "r²SCAN-D4": 10.43, "B2GP-PLYP-D3(BJ)": 10.47, "CCSD(T)": 10.47}, {"member": "e⁻ + HfCpBr → HfCp⁺ + Br + 2 e⁻", "note": "The methods disagree on the spin of HfCpBr: the triplet is lower in r²SCAN-D4, by up to 0.04 eV. The relaxed HfCpBr is taken as the singlet in every method. The methods disagree on the spin of HfCp⁺: the triplet is lower in PBE0-D3(BJ) and r²SCAN-D4, by up to 0.08 eV. The relaxed HfCp⁺ is taken as the singlet in every method. Its own record has more doubts.", "ωB97M-V": 10.72, "PBE0-D3(BJ)": 10.72, "r²SCAN-D4": 10.83, "B2GP-PLYP-D3(BJ)": 10.82, "CCSD(T)": 10.81}, {"member": "e⁻ + MoCpBr → MoCp⁺ + Br + 2 e⁻", "ωB97M-V": 10.36, "PBE0-D3(BJ)": 10.47, "r²SCAN-D4": 10.6, "B2GP-PLYP-D3(BJ)": 10.54, "CCSD(T)": 10.56}], "agreement": {"margin": 0.05, "all methods": {"on_each_member's_sign": {"agree": 5, "disagree": 0}, "on_each_pair's_order": {"agree": 8, "disagree": 0, "too_close_to_tell": 2}}, "PBE0-D3(BJ) against ωB97M-V": {"on_each_member's_sign": {"agree": 5, "disagree": 0}, "on_each_pair's_order": {"agree": 8, "disagree": 0, "too_close_to_tell": 2}, "mean_difference": 0.068, "mean_absolute_difference_as_percent_of_the_mean_size": 0.6, "mean_absolute_difference_in_changes_between_members_as_percent_of_their_mean_size": 16.3}, "r²SCAN-D4 against ωB97M-V": {"on_each_member's_sign": {"agree": 5, "disagree": 0}, "on_each_pair's_order": {"agree": 8, "disagree": 0, "too_close_to_tell": 2}, "mean_difference": 0.168, "mean_absolute_difference_as_percent_of_the_mean_size": 1.6, "mean_absolute_difference_in_changes_between_members_as_percent_of_their_mean_size": 22.0}, "B2GP-PLYP-D3(BJ) against ωB97M-V": {"on_each_member's_sign": {"agree": 5, "disagree": 0}, "on_each_pair's_order": {"agree": 8, "disagree": 0, "too_close_to_tell": 2}, "mean_difference": 0.146, "mean_absolute_difference_as_percent_of_the_mean_size": 1.4, "mean_absolute_difference_in_changes_between_members_as_percent_of_their_mean_size": 21.3}, "CCSD(T) against ωB97M-V": {"on_each_member's_sign": {"agree": 5, "disagree": 0}, "on_each_pair's_order": {"agree": 8, "disagree": 0, "too_close_to_tell": 2}, "mean_difference": 0.158, "mean_absolute_difference_as_percent_of_the_mean_size": 1.5, "mean_absolute_difference_in_changes_between_members_as_percent_of_their_mean_size": 24.8}}}, {"quantity": "the threshold at 0 K of dissociative attachment, with the electron on what remains, in eV", "methods_and_checks": ["A threshold is the least energy that an electron has to bring for the parts at rest, with no barrier or resonance calculated, and a negative one means that the step gives out energy. Single points in PySCF, in a triple-zeta basis with diffuse functions (quadruple zeta for CCSD(T)), on ωB97X-D3(BJ) structures, with a shared spin–orbit shift and, unless the value is vertical, zero-point energy. A member may never have been made. Each ion has the lowest form that any start reached. Other isomers weren't searched for, and may lie lower. Thresholds of attachment aren't checked against measurements."], "members": [{"member": "e⁻ + MgCpBr → MgCp⁻ + Br", "ωB97M-V": 3.26, "PBE0-D3(BJ)": 3.29, "r²SCAN-D4": 3.53, "B2GP-PLYP-D3(BJ)": 3.32, "CCSD(T)": 3.31}, {"member": "e⁻ + TiCpBr → TiCp⁻ + Br", "note": "The methods disagree on the spin of TiCp⁻: the quintet is lower in PBE0-D3(BJ) and r²SCAN-D4, by up to 0.15 eV. The relaxed TiCp⁻ is taken as the triplet in every method. In r²SCAN-D4, TiCp⁻ slid away from the electronic state that it started in.", "ωB97M-V": 4.31, "PBE0-D3(BJ)": 4.51, "r²SCAN-D4": 4.54, "B2GP-PLYP-D3(BJ)": 4.46, "CCSD(T)": 4.3}, {"member": "e⁻ + ZrCpBr → ZrCp⁻ + Br", "note": "In ωB97M-V, ZrCp⁻ is a mixture of spins (⟨S²⟩ is 2.20, against 2.00 for a pure triplet), and no energy is corrected for that.", "ωB97M-V": 4.28, "PBE0-D3(BJ)": 4.25, "r²SCAN-D4": 4.29, "B2GP-PLYP-D3(BJ)": 4.47, "CCSD(T)": 4.15}, {"member": "e⁻ + HfCpBr → HfCp⁻ + Br", "note": "The methods disagree on the spin of HfCpBr: the triplet is lower in r²SCAN-D4, by up to 0.04 eV. The relaxed HfCpBr is taken as the singlet in every method. In ωB97M-V, HfCpBr is a mixture of spins (⟨S²⟩ is 0.48, against 0.00 for a pure singlet), and no energy is corrected for that. Its own record has more doubts.", "ωB97M-V": 4.52, "PBE0-D3(BJ)": 4.33, "r²SCAN-D4": 4.39, "B2GP-PLYP-D3(BJ)": 4.59, "CCSD(T)": 4.26}, {"member": "e⁻ + MoCpBr → MoCp⁻ + Br", "ωB97M-V": 3.67, "PBE0-D3(BJ)": 3.71, "r²SCAN-D4": 3.61, "B2GP-PLYP-D3(BJ)": 3.97, "CCSD(T)": 3.67}], "agreement": {"margin": 0.05, "all methods": {"on_each_member's_sign": {"agree": 5, "disagree": 0}, "on_each_pair's_order": {"agree": 8, "disagree": 1, "too_close_to_tell": 1}}, "PBE0-D3(BJ) against ωB97M-V": {"on_each_member's_sign": {"agree": 5, "disagree": 0}, "on_each_pair's_order": {"agree": 8, "disagree": 1, "too_close_to_tell": 1}, "mean_difference": 0.01, "mean_absolute_difference_as_percent_of_the_mean_size": 2.4, "mean_absolute_difference_in_changes_between_members_as_percent_of_their_mean_size": 26.9}, "r²SCAN-D4 against ωB97M-V": {"on_each_member's_sign": {"agree": 5, "disagree": 0}, "on_each_pair's_order": {"agree": 8, "disagree": 1, "too_close_to_tell": 1}, "mean_difference": 0.064, "mean_absolute_difference_as_percent_of_the_mean_size": 3.5, "mean_absolute_difference_in_changes_between_members_as_percent_of_their_mean_size": 34.5}, "B2GP-PLYP-D3(BJ) against ωB97M-V": {"on_each_member's_sign": {"agree": 5, "disagree": 0}, "on_each_pair's_order": {"agree": 9, "disagree": 0, "too_close_to_tell": 1}, "mean_difference": 0.154, "mean_absolute_difference_as_percent_of_the_mean_size": 3.8, "mean_absolute_difference_in_changes_between_members_as_percent_of_their_mean_size": 19.0}, "CCSD(T) against ωB97M-V": {"on_each_member's_sign": {"agree": 5, "disagree": 0}, "on_each_pair's_order": {"agree": 8, "disagree": 0, "too_close_to_tell": 2}, "mean_difference": -0.07, "mean_absolute_difference_as_percent_of_the_mean_size": 2.2, "mean_absolute_difference_in_changes_between_members_as_percent_of_their_mean_size": 23.7}}}]}